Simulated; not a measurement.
{"formula": "Na2Sr3NpS6", "space_group": "C2/m", "property": "relaxed structure and formation energy", "method": {"name": "r²SCAN+rVV10", "program": "dft", "known_error": "On compounds of Pa to Cm in our tests, with or without rVV10, it missed over 50 measured formation enthalpies by 0.07 to 0.08 eV per atom and 147 volumes by 2.2% on average."}, "notes": ["A learned potential took the relaxation's first steps, and DFT finished it. No distortion of lower symmetry was looked for, except any that an order of spins or orbitals brings, so the crystal may be unstable against one.", "The values with spin–orbit coupling rest on a further run, with no atom moved and the spins started along c. All the others leave it out. With Pa to Cm we haven't tested the coupling's effect on the formation energy against measurement, and it can differ much between functionals and between programs.", "The hull is built from a list of measured and predicted phases of these elements, in the same method. Most of those were relaxed by a learned potential and then loosely by DFT, which in a few left the potential's cell as it was.", "In our tests the cohesive energies of Th to Cm missed by up to 1 eV per atom.", "A label such as Sr1 counts that element's sites, in the structure's order.", "The formation energy is relative to bcc Na, fcc Sr (ferromagnetic in r²SCAN+rVV10, unlike the real metal; the moments lower that metal by about 8 meV per Sr atom), α-Np and orthorhombic S₈.", "Our list of phases has no other structure of this formula, so none was compared.", "A partly filled 5f shell has several states in r²SCAN, and a calculation can end in one that is up to 0.1 eV per atom above the lowest, with another gap and another ranking of the magnetic orders.", "The moments on neptunium are the spins alone, without the orbital moment, which opposes the spin and is usually as large or larger. The real moments on neptunium, and their order, may be quite different, or they may vanish.", "Neptunium has no stable isotope, so this crystal is radioactive.", "With spin–orbit coupling a gap in r²SCAN+rVV10 is usually too narrow, so it needn't be nearer the real one than the gap without.", "r²SCAN+rVV10 can choose the wrong magnetic order, or give one to a crystal that really has none."], "structure": {"cell": {"a": 7.186, "b": 12.427, "c": 7.082, "beta": 109.62}, "sites": [["Na", "4g", 0, 0.1649, 0], ["Sr", "2c", 0, 0, 0.5], ["Sr", "4h", 0, 0.3273, 0.5], ["Np", "2b", 0, 0.5, 0], ["S", "4i", 0.2683, 0, 0.2356], ["S", "8j", 0.2354, 0.3431, 0.2351]], "relaxed_in": "r²SCAN+rVV10", "before_relaxation": {"source": "a calculated one from the Alexandria database", "space_group": "C2/m", "cell": {"a": 7.26, "b": 12.548, "c": 7.137, "beta": 109.78}, "sites": [["Na", "4g", 0, 0.1654, 0], ["Sr", "2c", 0, 0, 0.5], ["Sr", "4h", 0, 0.3279, 0.5], ["Np", "2b", 0, 0.5, 0], ["S", "4i", 0.2713, 0, 0.2346], ["S", "8j", 0.2343, 0.3444, 0.2364]]}}, "values": {"formation_energy_eV_per_atom": -2.075, "energy_above_hull_meV_per_atom": 28, "cohesive_energy_eV_per_atom": 4.7, "band_gap_eV": 1.55, "gap_is_direct": true, "least_direct_gap_eV": 1.55, "density_g_per_cm3": 4.12, "volume_Å3_per_atom": 24.82, "magnetic_order": "antiferromagnetic", "kind_of_order_is_decided_in_this_method": true, "net_moment_μB_per_formula_unit": 0.0, "formation_energy_with_spin_orbit_eV_per_atom": -2.073, "band_gap_with_spin_orbit_eV": 1.44, "dimensions_of_bonding": 3, "is_polar": false, "nearest_neighbours_Å": {"Np–S": 2.72, "Na–S": 2.92, "Sr–S": 2.92}, "neighbours": {"Na": "6 S (4 at 2.92 and 2 at 2.94 Å) [NaS₆ octahedron, angles 82 to 95°]", "Sr1": "6 S (4 at 2.92 and 2 at 3.11 Å) [SrS₆ octahedron, angles 84 to 96°]", "Sr2": "6 S (2 at 2.92, 2 at 2.96 and 2 at 3.04 Å) [SrS₆ octahedron, angles 83 to 94°]", "Np": "6 S (2 at 2.72 and 4 at 2.75 Å) [NpS₆ octahedron]", "S1": "1 Np at 2.72 Å, 2 Na at 2.92 Å and 3 Sr (2 at 2.96 and 1 at 3.11 Å)", "S2": "1 Np at 2.75 Å, 2 Na at 2.92 and 2.94 Å and 3 Sr (2 at 2.92 and 1 at 3.04 Å)"}, "lowest_mixture_of_other_formulas": [{"formula": "SrS", "space_group": "Fm-3m", "share_of_atoms": 0.5, "formation_energy_eV_per_atom": -2.489, "structure_is_from": "the Materials Project"}, {"formula": "Na2NpS3", "space_group": "C2/m", "share_of_atoms": 0.5, "formation_energy_eV_per_atom": -1.717, "structure_is_by_analogy": true}], "energy_above_that_mixture_meV_per_atom": 28}, "notes_on_the_results": {"notes": ["Through its 6 S, Na shares edges with 3 Na, 6 Sr and 3 Np, and corners with 6 Sr. Through its 6 S, each Sr shares edges with 4 Na, 6 Sr and 2 Np, and corners with 4 Na and 2 Np. Through its 6 S, Np shares edges with 6 Na and 6 Sr, and corners with 6 Sr.", "Its gap is called direct or indirect in the zone of the magnetic cell, which is twice as large as the crystal's primitive cell and folds its bands. r²SCAN puts the filled 5f levels of neptunium too high and the empty ones too low, so the real gap may be much wider than r²SCAN's."]}, "run_times": {"relaxation_and_ground_state": ["The learned potential PET-OMat, first guess at the structure, which DFT may not use (12 atoms): 6 s on 4 vCPUs (AMD EPYC).", "r²SCAN+rVV10 single point, 7 runs (12 atoms): from 16 s (3×3×3 k-mesh, light settings) to 73 s (36 k-points, spin-polarised) on 4 vCPUs (Intel Xeon), summing to 5.2 min.", "r²SCAN+rVV10 single point, 7 runs (spin-polarised): from 14 s (24 atoms, 12 k-points, light settings) to 70 s (24 atoms, 80 k-points) on 16 vCPUs, summing to 4.7 min.", "r²SCAN+rVV10 single point, 2 runs (24 atoms, 80 k-points, spin-polarised): 3.1 to 3.5 min each on 32 vCPUs (Intel Xeon).", "r²SCAN+rVV10 relaxation, 3 runs (spin-polarised): from 50 s (12 atoms, 36 k-points, 6 steps) to 2.6 min (24 atoms, 24 k-points, 4 steps) on 16 vCPUs, summing to 5.3 min.", "r²SCAN+rVV10 relaxation (24 atoms, 24 k-points, spin-polarised, 4 steps): 2.5 min on 32 vCPUs (Intel Xeon).", "r²SCAN+rVV10 single point with band energies, 3 runs (24 atoms, spin-polarised): from 40 s (12 k-points, bands at 10 k-points) to 3.5 min (80 k-points, bands at 105 k-points) on 16 vCPUs, summing to 5.6 min.", "r²SCAN+rVV10+SOC single point with band energies, 2 runs (24 atoms, 12 k-points): 7.9 min (bands at 10 k-points) and 89 min (with a search for the band edges over many further k-points) on 16 vCPUs (Intel Xeon).", "Together these used 35 vCPU-hours."]}}